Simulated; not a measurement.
{"material": "amorphous SiO₂/largely crystalline HfO₂ with an oxide layer of Hg", "family": "dipole layers between amorphous silica and largely crystalline hafnia", "design": {"dopant": "Hg", "codopant": null, "share": 50}, "added_cations_1e14_per_cm2": {"Hg": 7.26}, "method": "Learned potentials made this structure. NEP89 quenched the two films, and PET-MAD relaxed them, and then, with every mass set to 25 u, melted the middle of the stack at 5000 K, held it at 3200 K for 4.5 ps, cooled it to 1400 K in 9 ps and then to 100 K, and relaxed it. r²SCAN at 500 eV (PAW, Γ point, dipole correction) then relaxed it for up to 12 steps, towards 0.12 eV/Å. Atoms tagged 0 stayed where the potentials put them, and those tagged 2 moved as one body. The undoped stacks' and crystalline oxides' values were calculated beforehand in the DFT code, with the same PAW files. A threshold shift is the vacuum step of a blank, which is the same stack with a layer of HfO₂, less this stack's.", "check_against_measurements": "This method missed its check: for six elements, differences between mean shifts were 0.32 V off, where 0.25 was allowed and predicting no change gives 0.44. That supports a large change's direction, and not its size. The other quantities are unchecked. No measured shift was compared for Hg.", "limits": "There is no silicon channel, gate metal or fixed charge, and the layer was put at the interface by hand. The potentials have no explicit long-range electrostatics. PET-MAD's energies favour large dipoles more than r²SCAN's do, so it probably exaggerates differences between layers. The slab's free faces can set its gap. The melt's height is fixed by an assumed volume for each oxide, which the added thickness mostly repeats.", "note": "This is one small glass. Its step scatters from glass to glass by 0.6 to 1.2 V, depending on the layer, so only the mean of many is a prediction. A state's shares are as the DFT code divides it among the atoms, and another division would give other shares.", "zero_of_the_shifts": "The blank only adds HfO₂ to HfO₂, which should shift nothing, yet its vacuum step lies 0.26 ± 0.05 V from that of the stack with no layer, for an unknown cause. So the zero of these shifts is unsure by about that much, and those from the blank were mostly more negative than the measured ones.", "r2SCAN": {"vacuum_step_hafnia_less_silica_eV": -0.753, "slab_gap_eV": 1.983, "highest_filled_state_shares": {"O": 0.92, "Si": 0.0, "Hf": 0.06, "Hg": 0.02}, "lowest_empty_state_shares": {"O": 0.51, "Si": 0.02, "Hf": 0.02, "Hg": 0.45}, "threshold_shift_V": -0.523, "largest_force_left_eV_per_angstrom": 0.057, "dopants": {"Hg": {"effective_coordination_number": 2.29, "oxygen_bond_angstrom": 2.05, "share_of_its_oxygens_on_Si": 0.29, "share_of_its_oxygens_on_Hf": 0.57}}, "Si_O_Si_bridges": 43, "oxygens_on_one_Si": 10, "O_O_bonds": 0}, "structure_from_the_learned_potentials": {"cell_angstrom": [10.5, 10.5, 29.0], "elements": "O O O O O O Si O Si Si Si O O O O O Si Si Si O O O O O O Si Si Si O O O Si O O O O Si O O O O Si O O O O Si Si O O Si Si O O Si O O O O O Si Si Si Si O O O Si O O O Si O O Hf O O Hf Hf Hf O O O Hf O O O O Hf O O O Hf O O Hf O O O O Hf O Hf O O Hf O O O O O O Hf Hf Hf O Hf Hf O O O Hf Hf O Hf O O O Hf O Hf O O O O O O O O Hf Hf O O Hf Hg O Hg O Hg O O O O O Hg Hg Hg Hg Hg O", "tags": "0100011001001011101011011001110111101000011011110111000011000001101010102222111211211221221221212221112212222111221111111222111212112121212222111111111111111111", "positions_angstrom": [[2.609, 7.785, 8.234], [9.336, 2.642, 12.773], [5.663, 5.964, 8.451], [4.306, 8.141, 6.286], [8.296, 1.01, 6.122], [7.216, 5.211, 11.473], [3.71, 1.435, 18.372], [8.242, 5.737, 7.446], [5.286, 4.387, 8.385], [9.329, 2.487, 11.148], [10.488, 8.053, 6.4], [6.395, 3.799, 7.375], [4.384, 3.366, 14.396], [2.153, 3.563, 5.666], [5.504, 3.772, 9.856], [1.091, 9.693, 9.522], [2.767, 4.674, 11.228], [8.825, 5.439, 5.96], [1.255, 8.134, 9.104], [3.838, 4.085, 7.723], [4.786, 0.789, 10.342], [3.281, 3.335, 11.976], [0.274, 1.742, 5.956], [7.82, 2.764, 10.595], [2.785, 9.895, 11.681], [6.728, 1.001, 6.453], [0.624, 3.317, 6.2], [4.235, 0.076, 11.72], [7.916, 6.923, 9.646], [6.904, 4.72, 15.325], [6.477, 1.127, 8.081], [5.803, 0.165, 9.222], [1.429, 5.184, 11.985], [6.941, 9.851, 10.083], [5.927, 3.172, 12.356], [6.797, 8.0, 7.47], [1.028, 3.344, 9.265], [1.538, 8.068, 5.882], [9.853, 0.628, 8.15], [2.889, 5.972, 6.21], [6.051, 10.086, 6.029], [0.657, 6.6, 11.907], [1.439, 1.769, 9.298], [4.785, 4.361, 5.306], [5.26, 9.316, 12.026], [2.25, 4.267, 9.751], [4.448, 2.774, 12.933], [0.326, 0.596, 9.441], [9.567, 6.902, 5.662], [10.275, 3.517, 10.302], [6.856, 9.384, 11.648], [8.046, 6.586, 11.205], [9.976, 4.324, 5.63], [4.895, 9.647, 8.35], [7.15, 6.618, 8.263], [6.222, 2.207, 5.469], [1.098, 7.291, 13.314], [1.13, 7.333, 10.513], [7.487, 4.775, 5.197], [0.604, 3.731, 7.754], [3.409, 4.463, 6.189], [5.507, 8.925, 7.032], [6.265, 3.812, 5.755], [6.616, 3.751, 11.023], [4.327, 1.153, 12.928], [0.049, 7.833, 8.052], [9.899, 0.98, 10.757], [2.859, 7.511, 6.65], [9.54, 6.398, 11.781], [9.984, 9.557, 6.051], [7.489, 0.021, 12.592], [9.77, 0.587, 6.543], [8.804, 3.646, 21.789], [1.811, 8.896, 21.796], [7.054, 10.31, 22.275], [3.554, 1.25, 23.803], [0.133, 4.798, 20.185], [5.229, 3.522, 16.168], [1.627, 8.765, 19.674], [5.306, 2.397, 23.377], [6.966, 10.204, 20.026], [9.223, 4.695, 18.028], [3.56, 8.942, 23.754], [2.028, 6.182, 15.094], [3.516, 7.957, 14.569], [1.807, 6.175, 21.987], [7.057, 6.501, 23.799], [10.431, 2.35, 19.562], [7.056, 5.06, 22.273], [1.807, 3.647, 21.792], [6.956, 7.69, 19.664], [5.309, 3.644, 21.79], [3.556, 10.309, 22.278], [2.075, 1.426, 18.566], [8.806, 8.894, 21.793], [5.324, 8.936, 19.612], [0.058, 6.501, 23.801], [5.305, 0.923, 21.989], [7.056, 1.252, 23.799], [8.745, 10.258, 18.163], [8.58, 8.712, 19.612], [0.246, 10.089, 14.809], [8.805, 2.398, 23.374], [3.558, 3.692, 23.748], [1.792, 4.526, 18.175], [1.808, 7.646, 23.379], [1.807, 0.924, 21.988], [0.056, 1.252, 23.801], [3.558, 6.499, 23.799], [3.919, 2.309, 17.043], [9.963, 1.635, 16.705], [2.082, 6.943, 19.027], [0.056, 10.311, 22.277], [3.557, 5.06, 22.273], [1.794, 3.307, 19.694], [1.185, 9.537, 17.872], [0.228, 6.058, 18.46], [3.613, 5.882, 18.205], [6.566, 2.069, 16.412], [0.89, 6.683, 16.551], [3.595, 5.548, 16.191], [5.307, 7.647, 23.375], [1.806, 2.397, 23.377], [0.056, 8.942, 23.752], [6.909, 0.685, 17.784], [3.442, 9.654, 20.171], [7.152, 4.791, 20.214], [8.806, 0.921, 21.986], [0.108, 0.688, 18.326], [5.305, 8.895, 21.79], [5.547, 3.681, 19.714], [7.136, 2.428, 19.118], [5.307, 6.172, 21.984], [1.214, 4.503, 14.694], [7.054, 8.943, 23.749], [10.295, 7.573, 19.753], [7.056, 3.694, 23.751], [4.878, 0.273, 18.346], [0.053, 3.694, 23.748], [0.056, 5.062, 22.274], [8.807, 7.647, 23.378], [8.807, 6.174, 21.987], [3.702, 4.864, 20.085], [8.797, 3.635, 19.621], [9.087, 10.361, 13.704], [6.577, 9.531, 16.686], [8.118, 3.702, 14.021], [4.566, 7.612, 18.314], [7.828, 6.092, 16.561], [3.93, 5.816, 11.19], [8.984, 7.43, 17.612], [7.414, 7.885, 11.962], [3.925, 2.35, 19.719], [0.057, 10.116, 20.18], [1.668, 9.78, 13.342], [5.057, 8.727, 15.693], [3.962, 7.102, 12.74], [0.389, 3.078, 15.756], [10.05, 8.676, 16.25], [5.33, 4.605, 17.95]]}, "structure_after_r2SCAN": {"cell_angstrom": [10.5, 10.5, 29.0], "elements": "O O O O O O Si O Si Si Si O O O O O Si Si Si O O O O O O Si Si Si O O O Si O O O O Si O O O O Si O O O O Si Si O O Si Si O O Si O O O O O Si Si Si Si O O O Si O O O Si O O Hf O O Hf Hf Hf O O O Hf O O O O Hf O O O Hf O O Hf O O O O Hf O Hf O O Hf O O O O O O Hf Hf Hf O Hf Hf O O O Hf Hf O Hf O O O Hf O Hf O O O O O O O O Hf Hf O O Hf Hg O Hg O Hg O O O O O Hg Hg Hg Hg Hg O", "tags": "0100011001001011101011011001110111101000011011110111000011000001101010102222111211211221221221212221112212222111221111111222111212112121212222111111111111111111", "positions_angstrom": [[2.609, 7.785, 8.234], [9.34, 2.648, 12.764], [5.663, 5.964, 8.451], [4.306, 8.141, 6.286], [8.296, 1.01, 6.122], [7.184, 5.227, 11.47], [3.604, 1.612, 18.231], [8.242, 5.737, 7.446], [5.286, 4.387, 8.385], [9.341, 2.503, 11.141], [10.488, 8.053, 6.4], [6.395, 3.799, 7.375], [4.307, 3.499, 14.294], [2.153, 3.563, 5.666], [5.509, 3.767, 9.846], [1.112, 9.722, 9.487], [2.768, 4.732, 11.182], [8.825, 5.439, 5.96], [1.256, 8.161, 9.086], [3.838, 4.085, 7.723], [4.817, 0.818, 10.332], [3.278, 3.364, 11.872], [0.274, 1.742, 5.956], [7.837, 2.792, 10.583], [2.812, 9.913, 11.611], [6.728, 1.001, 6.453], [0.624, 3.317, 6.2], [4.248, 0.114, 11.704], [7.903, 6.933, 9.643], [6.874, 4.829, 15.198], [6.477, 1.127, 8.081], [5.812, 0.164, 9.218], [1.445, 5.254, 11.951], [6.945, 9.843, 10.073], [5.922, 3.152, 12.33], [6.797, 8.0, 7.47], [1.036, 3.367, 9.264], [1.538, 8.068, 5.882], [9.853, 0.628, 8.15], [2.889, 5.972, 6.21], [6.051, 10.086, 6.029], [0.624, 6.64, 11.862], [1.454, 1.794, 9.294], [4.785, 4.361, 5.306], [5.278, 9.372, 12.043], [2.232, 4.338, 9.708], [4.416, 2.821, 12.875], [0.34, 0.62, 9.43], [9.567, 6.902, 5.662], [10.291, 3.533, 10.305], [6.866, 9.408, 11.648], [8.02, 6.596, 11.202], [9.976, 4.324, 5.63], [4.895, 9.647, 8.35], [7.15, 6.618, 8.263], [6.222, 2.207, 5.469], [1.017, 7.39, 13.241], [1.107, 7.37, 10.483], [7.487, 4.775, 5.197], [0.604, 3.731, 7.754], [3.409, 4.463, 6.189], [5.507, 8.925, 7.032], [6.265, 3.812, 5.755], [6.617, 3.756, 11.017], [4.274, 1.2, 12.906], [0.049, 7.833, 8.052], [9.915, 0.999, 10.747], [2.859, 7.511, 6.65], [9.519, 6.385, 11.745], [9.984, 9.557, 6.051], [7.509, 0.06, 12.559], [9.77, 0.587, 6.543], [8.701, 3.828, 21.622], [1.708, 9.079, 21.629], [6.951, 10.492, 22.107], [3.451, 1.433, 23.636], [0.025, 4.967, 20.014], [5.198, 3.639, 16.047], [1.536, 8.933, 19.513], [5.203, 2.58, 23.21], [6.871, 10.394, 19.834], [9.114, 4.853, 17.857], [3.457, 9.124, 23.587], [1.92, 6.323, 14.962], [3.461, 8.093, 14.432], [1.704, 6.357, 21.819], [6.954, 6.683, 23.632], [10.314, 2.522, 19.372], [6.953, 5.242, 22.106], [1.704, 3.829, 21.625], [6.865, 7.874, 19.554], [5.206, 3.826, 21.623], [3.452, 10.492, 22.111], [1.969, 1.605, 18.401], [8.703, 9.076, 21.626], [5.232, 9.112, 19.445], [-0.046, 6.683, 23.634], [5.202, 1.105, 21.822], [6.953, 1.434, 23.632], [8.664, 10.428, 17.995], [8.49, 8.878, 19.462], [0.302, 10.239, 14.73], [8.702, 2.58, 23.207], [3.454, 3.874, 23.581], [1.688, 4.684, 18.012], [1.705, 7.828, 23.212], [1.704, 1.106, 21.821], [-0.048, 1.434, 23.634], [3.455, 6.681, 23.632], [3.835, 2.481, 16.898], [9.878, 1.788, 16.513], [1.969, 7.129, 18.8], [-0.047, 10.493, 22.11], [3.454, 5.242, 22.106], [1.679, 3.478, 19.534], [1.106, 9.714, 17.706], [0.115, 6.22, 18.309], [3.521, 6.055, 18.053], [6.504, 2.172, 16.24], [0.692, 6.782, 16.355], [3.495, 5.78, 16.051], [5.204, 7.829, 23.208], [1.703, 2.579, 23.21], [-0.048, 9.125, 23.585], [6.828, 0.835, 17.686], [3.342, 9.827, 19.994], [7.043, 4.963, 20.04], [8.703, 1.104, 21.819], [0.016, 0.862, 18.159], [5.202, 9.077, 21.623], [5.44, 3.864, 19.56], [7.022, 2.605, 18.952], [5.204, 6.354, 21.817], [1.255, 4.59, 14.535], [6.951, 9.125, 23.582], [10.201, 7.742, 19.597], [6.953, 3.876, 23.584], [4.781, 0.471, 18.217], [-0.05, 3.876, 23.581], [-0.047, 5.244, 22.107], [8.704, 7.829, 23.21], [8.704, 6.356, 21.82], [3.613, 5.057, 19.918], [8.685, 3.811, 19.46], [9.132, 10.482, 13.646], [6.439, 9.597, 16.719], [8.127, 3.728, 14.016], [4.479, 7.774, 18.167], [7.729, 6.253, 16.423], [3.938, 5.86, 11.144], [8.86, 7.601, 17.477], [7.412, 7.904, 11.964], [3.809, 2.54, 19.565], [-0.038, 10.291, 20.002], [1.664, 9.884, 13.248], [4.954, 8.818, 15.653], [3.942, 7.143, 12.688], [0.398, 3.204, 15.617], [10.005, 8.825, 16.144], [5.241, 4.764, 17.776]]}, "run_times": ["melt and quench of 2 cells with the learned potential PET-MAD, 64 runs (160 atoms): 2,447 to 7,797 s each on 4 vCPUs (AMD EPYC, Intel Xeon).", "r²SCAN relaxation, 121 runs (160 atoms): 114 to 1,939 s each on 16 vCPUs (AMD EPYC, Intel Xeon).", "HSE06 single point, 3 runs (160 atoms): 553 to 1,151 s each on 16 vCPUs (AMD EPYC, Intel Xeon)."]}